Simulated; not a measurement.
{"formula": "Zr6C2N", "space_group": "P4_2/mnm", "property": "plasma frequency and Fermi velocity", "method": {"name": "r²SCAN", "program": "The DFT code and BoltzTraP2 26.3.1", "known_error": "In our tests on 28 metals, its plasma frequencies missed the measured ones by 13% in the median and were mostly too high, most of all in the magnets Fe and FeSn, at 1.7 and 2.6 times the measured."}, "notes": ["BoltzTraP2 interpolated the bands from 2907 irreducible k-points. The sums over the Fermi surface are at 300 K, without spin–orbit coupling. The plasma frequency is Drude's, unscreened. All electrons are taken to have one mean free path λ, which isn't calculated. Correlations that make electrons heavier are left out."], "structure": {"cell": {"a": 5.473, "c": 10.111}, "sites": [["Zr", "4f", 0.2971, 0.2971, 0], ["Zr", "8j", 0.2981, 0.2981, 0.3357], ["C", "4e", 0, 0, 0.3325], ["N", "2a", 0, 0, 0]], "relaxed_in": "r²SCAN", "starting_structure": "a calculated one from the Alexandria database"}, "values": {"plasma_frequency_eV": 3.51, "rms_fermi_velocity_1e5_m_per_s": 3.34, "resistivity_times_mean_free_path_1e-16_ohm_m2": 14.9, "lowest_plasma_frequency_eV": 3.36, "highest_plasma_frequency_eV": 3.78, "resistivity_times_mean_free_path_along_best_axis_1e-16_ohm_m2": 13.6, "resistivity_times_mean_free_path_along_worst_axis_1e-16_ohm_m2": 15.6}, "ground_state": {"method": "r²SCAN", "program": "dft", "energy_above_hull_meV_per_atom": 52, "magnetic_order": "none"}, "notes_on_the_results": {"notes": ["The plasma frequency is 3.36 eV in the ab plane and 3.78 along c, with a root mean square of 3.51. On their own k-mesh, these sums have 0.71 states per eV and atom at the Fermi level.", "The resistivity times λ is 15.6 × 10⁻¹⁶ Ω m² in the ab plane and 13.6 along c, with a harmonic mean of 14.9."]}, "run_times": {"this_property": ["r²SCAN single point with band energies, 13 runs (18 atoms, 150 k-points): from 9 s (bands at 40 k-points) to 1.8 min (bands at 969 k-points) on 16 vCPUs, summing to 8.8 min.", "BoltzTraP2, band interpolation and Boltzmann transport, 6 runs (18 atoms): from 3 s (12 bands, 40 irreducible k-points) to 89 s (12 bands, 2,907 irreducible k-points) on 4 vCPUs, summing to 2.0 min.", "Together these used 2.5 vCPU-hours."]}}